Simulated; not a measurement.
{"formula": "Pd5ZnAl6", "space_group": "P2/m", "property": "electric field gradients and quadrupole couplings", "method": {"name": "r²SCAN", "program": "our DFT code", "known_error": "In our tests on 74 crystals, 83 quadrupole couplings of various elements lay typically 10% from the measured ones, and within 25% four times in five, though small ones can be far off."}, "notes": ["The gradients are for atoms at rest. Vzz is the tensor's principal value of largest size. A coupling is the size of eQVzz/h, for the isotope's tabulated quadrupole moment Q (Stone, IAEA, INDC(NDS)-0833, 2021). A site's number counts its element's sites in the structure's order."], "caution": "Some of these results are doubtful; see the notes after them.", "values": {"sites": {"Pd1": {"Vzz_1e21_V_per_m2": 1.84, "asymmetry": 0.23, "isotope": "105Pd", "quadrupole_coupling_size_MHz": 29.4, "highest_NQR_line_MHz": 8.73}, "Pd2": {"Vzz_1e21_V_per_m2": null}, "Pd3": {"Vzz_1e21_V_per_m2": -0.91, "asymmetry": 0.75, "isotope": "105Pd", "quadrupole_coupling_size_MHz": 14.5, "highest_NQR_line_MHz": 4.01}, "Zn": {"Vzz_1e21_V_per_m2": null}, "Al1": {"Vzz_1e21_V_per_m2": -0.77, "asymmetry": 0.55, "Vzz_axis": "at 35° to its shortest bond (to Pd)", "isotope": "27Al", "quadrupole_coupling_size_MHz": 2.72, "highest_NQR_line_MHz": 0.776}, "Al2": {"Vzz_1e21_V_per_m2": 0.68, "asymmetry": 0.17, "Vzz_axis": "along its bonds to Pd and Zn", "isotope": "27Al", "quadrupole_coupling_size_MHz": 2.41, "highest_NQR_line_MHz": 0.718}}}, "structure": {"cell": {"a": 4.3, "b": 6.16, "c": 6.8, "beta": 108.13}, "sites": [["Pd", "1a", 0, 0, 0], ["Pd", "2m", 0.335, 0, 0.6697], ["Pd", "2n", 0.3348, 0.5, 0.672], ["Zn", "1b", 0, 0.5, 0], ["Al", "2j", 0.5, 0.245, 0], ["Al", "4o", 0.1696, 0.248, 0.3385]], "relaxed_in": "r²SCAN", "starting_structure": "a calculated one from the Alexandria database"}, "ground_state": {"method": "r²SCAN", "program": "our DFT code", "energy_above_hull_meV_per_atom": 55, "magnetic_order": "none"}, "notes_on_the_results": {"notes": ["In 10²¹ V/m², Vzz comes out as −0.47 (asymmetry 0.87) at Pd2 and +0.33 (asymmetry 0.43) at Zn. That isn't given as a value, since it changes much with the k-points.", "At Al1, a coarser mesh of k-points changes the gradient by 6%.", "At Al2, a coarser mesh of k-points changes the gradient by 5%.", "By Löwdin's projections, Al1's p orbital along the axis of Vzz holds 0.81 electrons, and the two across it 0.82 each on average; Al2's p orbital along the axis of Vzz holds 0.79 electrons, and the two across it 0.78 each on average. These counts move charge from anions to cations, so they compare only between sites with like neighbours, and to about 0.03 electron. In our tests an imbalance of under 0.2 electron followed the gradient poorly.", "The gradient at Pd1 and Pd3 is what is left of large parts that cancel. In our repeats of gradients over 0.3 × 10²¹ V/m² that passed our other checks, our DFT code's and VASP's sizes differed by over a quarter at 3 of 36 sites of Pd and 12 of 55 of Pt.", "At Pd1 and Pd3, a coarser mesh of k-points may change the gradient by up to a quarter, or by 0.04 × 10²¹ V/m² where it is small.", "Where the asymmetry is near 1, Vzz's sign and axis say little.", "The remaining notes are on the crystal's structure and ground state.", "The crystal's structure is within 0.1 Å of space group Cmmm."]}, "run_times": {"this_property": ["Our DFT code, r²SCAN single point with electric field gradients, 2 runs (12 atoms): 10 s (540 k-points) and 17 s (1,050 k-points) on 16 vCPUs (AMD EPYC).", "Our DFT code, r²SCAN single point (12 atoms, 540 k-points): 19 s on 16 vCPUs (AMD EPYC).", "Together these used 12 vCPU-minutes."]}}